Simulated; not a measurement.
{"formula": "TiCoRhCu", "space_group": "Pmmm", "property": "magnetic moments under pressure", "method": {"name": "r²SCAN, from cells of slightly less and more volume with the shape and atoms relaxed, at 0 K", "program": "dft", "known_error": "In our tests of r²SCAN on three strongly magnetic metals, the net moment's fall with pressure was within 12% of the measured one in two of them, but three times too small in YFe₂, and in 29 crystals whose d ln m/d ln V was 1 or more, another meta-GGA found no magnetic order in half, and typically differed by a factor of two in the rest."}, "notes": ["The remaining notes are on the crystal's structure and ground state.", "r²SCAN puts the magnetic metals Cr, Fe and Co too low in energy beside many of their compounds, so one that has been made can seem unstable, most of all where that element is among its competing phases.", "r²SCAN can give a metal moments that are too large, or that the real one lacks, and can choose the wrong order."], "structure": {"cell": {"a": 3.51, "b": 3.775, "c": 3.833}, "sites": [["Ti", "1a", 0, 0, 0], ["Co", "1d", 0.5, 0, 0.5], ["Rh", "1f", 0.5, 0.5, 0], ["Cu", "1g", 0, 0.5, 0.5]], "relaxed_in": "r²SCAN", "starting_structure": "a calculated one from the Alexandria database"}, "values": {"log_moment_slope_with_log_volume": 2.11, "hydrostatic_bulk_modulus_GPa": 191}, "ground_state": {"method": "r²SCAN", "program": "dft", "energy_above_hull_meV_per_atom": 63, "magnetic_order": "ferromagnetic"}, "notes_on_the_results": {"notes": ["With 2% less and more volume (steps of 0.02 in ln V), and the shape and atoms relaxed, in the same magnetic order, the pressure changes by +4.02 and −3.63 GPa, which is a bulk modulus of 191 GPa. Each 1% of volume changes a by 0.37%, b by 0.29% and c by 0.34%.", "The integral of the spin density's size, which is 0.59 μB per atom, changes by −4.18% when squeezed and by +4.27% when stretched, so d ln m/d ln V is 2.11. The net moment changes by −0.006 and +0.007 μB per formula unit."]}, "run_times": {"this_property": ["r²SCAN relaxation in a fixed cell, 6 runs (4 atoms, 4,200 k-points, spin-polarised, 1 step): 16 to 19 s each on 16 vCPUs (AMD EPYC), summing to 1.8 min."]}}